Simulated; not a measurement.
{"formula": "Cd2OS", "space_group": "Cmc2_1", "property": "Bader charges", "method": {"name": "r²SCAN, with Bader's analysis of the density", "program": "our DFT code", "known_error": "In our tests on over 100 crystals, our DFT code's and VASP's mean charges of an element differed by 0.01 e in the median, and by about 0.3 e at most, in perchlorates, where our DFT code's match a calculation with all the electrons."}, "notes": ["Sites are numbered by element in the order of the structure's list, and are given only where an element's atoms differ by 0.05 e or more.", "A Bader charge is not an oxidation state: in a salt it's usually smaller, and in an alloy it also counts how the atoms share the space.", "Our own script averages the atoms' charges, and gives any maximum of the density on a bond between two like atoms of a non-metal or metalloid to those atoms.", "The remaining notes are on the crystal's structure and ground state.", "The gap of an oxide of Zn, Cd, In or tetravalent Sn in r²SCAN is often half the real one."], "caution": "The crystal's structure or ground state is in some doubt; see the notes after the results.", "structure": {"cell": {"a": 3.66, "b": 13.643, "c": 6.087}, "sites": [["Cd", "4a", 0, 0.0644, 0], ["Cd", "4a", 0, 0.3306, 0.0594], ["O", "4a", 0, 0.0795, 0.6419], ["S", "4a", 0, 0.3188, 0.6351]], "relaxed_in": "r²SCAN", "starting_structure": "a calculated one from the Open Quantum Materials Database"}, "values": {"mean_charges_e": {"Cd": 1.1, "O": -1.21, "S": -0.99}, "charges_of_unlike_sites_e": {"Cd1": 1.07, "Cd2": 1.13}, "mean_basin_volumes_Å3": {"Cd": 17.8, "O": 14.8, "S": 25.6}}, "ground_state": {"method": "r²SCAN", "program": "our DFT code", "energy_above_hull_meV_per_atom": 94, "magnetic_order": "none"}, "notes_on_the_results": {"notes": ["The remaining notes are on the crystal's structure and ground state.", "Another structure of this formula, one from Alexandria in space group I-42d, lies 22 meV per atom below the crystal."]}, "run_times": {"this_property": ["Our DFT code, r²SCAN single point with Bader charges (8 atoms, 240 k-points): 18 s on 4 vCPUs (AMD EPYC)."]}}